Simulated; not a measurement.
{"formula": "Mn3GaN", "space_group": "Pm-3m", "property": "surface energy and work function", "of": {"face": "(1 1 1)", "termination": "half a plane of N, with Mn3Ga at 1.15 Å beneath it as cut"}, "method": {"name": "r²SCAN on a slab", "program": "dft", "known_error": "In our r²SCAN tests on four faces of Fe and Ni, work functions were 0.25 to 1.0 eV too low, and Fe's mean surface energy matched measurement; other magnets' are untested."}, "notes": ["The slab was started in the crystal's magnetic order, and no other was tried at the face.", "The surface stress is rough: in our test on one face of a metal, it went from 0.8 to 1.9 N/m with the mesh and the thickness.", "The moments are sizes, for each element's outermost atoms, however deep those lie. Each is within a sphere whose radius is about 0.4 of its atom's shortest bond, so a change in that bond at the face changes the value by that alone.", "The cut leaves half of one plane on each side, and a face that ends in a whole plane can have very different values.", "The cut breaks 21.8 Mn–Ga (2.82 Å), 21.8 Mn–Mn (2.82 Å) and 10.9 Mn–N (1.99 Å) bonds per nm², for the two new faces together.", "The slab is bare and stoichiometric. A learned potential (PET-OMat) chose its cut and starting positions, from which r²SCAN relaxed it. A reconstruction may have been missed, and no other thickness was tried.", "The remaining notes are on the crystal's structure and ground state.", "r²SCAN can give a metal moments that are too large, or that the real one lacks, and can choose the wrong order.", "r²SCAN's large moments on Mn made several metals' volumes over 5% too large in our tests."], "caution": "The crystal's structure or ground state is in some doubt; see the notes after the results.", "values": {"surface_energy_J_per_m2": 1.47, "work_function_eV": 4.72, "tensile_surface_stress_averaged_over_directions_N_per_m": 1.3, "outer_atoms_move_out_from_slab_middle_A": {"N": -0.19}, "moment_within_spheres_of_topmost_atoms_μB": {"Mn": {"least": 2.97, "greatest": 3.52}}, "their_moment_within_spheres_in_the_crystal_μB": {"Mn": 3.14}}, "structure": {"cell": {"a": 3.985}, "sites": [["Mn", "3c", 0, 0.5, 0.5], ["Ga", "1a", 0, 0, 0], ["N", "1b", 0.5, 0.5, 0.5]], "relaxed_in": "r²SCAN", "starting_structure": "a measured one from the Crystallography Open Database", "slab": {"atoms": 50, "thickness_A": 11.5, "surface_cell": {"a": 5.64, "b": 9.76, "gamma": 90.0}}}, "ground_state": {"method": "r²SCAN", "program": "dft", "energy_above_hull_meV_per_atom": 0, "magnetic_order": "ferrimagnetic"}, "notes_on_the_results": {"notes": ["Another cut of this face gives 1.49 J/m², as the mean of its two sides.", "The remaining notes are on the crystal's structure and ground state.", "Its volume ends 7% larger than in the measured structure from which it began, which is beyond the usual error.", "A non-collinear magnetic order, of which none was calculated, is likely to be lower."]}, "run_times": {"this_property": ["The learned potential PET-OMat, first guess at the structure, which DFT may not use (5 atoms): 9 s on 4 vCPUs (AMD EPYC).", "The learned potential PET-OMat, screening and relaxations of candidate slabs, 3 runs (at most 96 atoms): from 43 s (1 face) to 98 s (7 faces) on 16 vCPUs, summing to 3.2 min.", "r²SCAN relaxation in a fixed cell, 5 runs (spin-polarised, cell with vacuum): from 30 s (15 atoms, 100 k-points, 5 steps) to 3.2 min (50 atoms, 28 k-points, 6 steps) on 16 vCPUs (AMD EPYC), summing to 7.0 min.", "r²SCAN single point, 7 runs (spin-polarised): from 36 s (15 atoms, 196 k-points, cell with vacuum) to 3.4 min (50 atoms, 60 k-points, cell with vacuum) on 16 vCPUs (AMD EPYC), summing to 9.1 min.", "r²SCAN single point, 3 runs (5 atoms, spin-polarised): from 34 s (3,332 k-points) to 92 s (2,900 k-points) on 4 vCPUs (AMD EPYC), summing to 3.0 min.", "Together these used 5.3 vCPU-hours.", "These runs were for 5 cuts of its faces together."]}}